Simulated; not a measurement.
{"formula": "C19H9F6O3P", "space_group": "R-3c", "property": "self-trapping of a carrier as a small polaron", "of": {"carrier": "hole"}, "method": {"name": "r²SCAN+rVV10 supercell at one k-point, searched from several distortions in PBEsol, with the carrier's self-interaction avoided by taking its energy from an orbital of the distorted, neutral cell and its forces from a run with a twentieth of it", "program": "VASP 6.6.1, with our DFT code for the permittivities", "known_error": "In 34 cases in oxides and halides, of which only three were free holes, it agreed with measurement on whether a carrier traps itself."}, "notes": ["A starting distortion around a single atom was calculated for C and O, and for no other element.", "Only a few of the crystal's bonds and sites were distorted, so a trap elsewhere isn't ruled out.", "The remaining notes are on the crystal's structure and ground state.", "In a crystal of molecules, the gap in r²SCAN+rVV10 was typically 35 to 45% narrower than by G₀W₀ in our tests."], "structure": {"cell": {"a": 12.756, "c": 16.429}, "sites": [["C", "6a", 0, 0, 0.25], ["C", "18e", 0.1088, 0, 0.25], ["C", "18e", 0.3227, 0, 0.25], ["C", "36f", 0.0067, 0.4513, 0.9122], ["C", "36f", 0.1075, 0.2181, 0.7481], ["H", "18e", 0.4077, 0, 0.25], ["H", "36f", 0.0783, 0.5289, 0.5914], ["P", "6b", 0, 0, 0], ["O", "18e", 0.7828, 0, 0.25], ["F", "36f", 0.0511, 0.1192, 0.057]], "relaxed_in": "r²SCAN+rVV10", "starting_structure": "a measured one from the Crystallography Open Database"}, "values": {"trapping_energy_eV": 0.0}, "ground_state": {"method": "r²SCAN+rVV10", "program": "our DFT code", "energy_above_hull_meV_per_atom": 194, "magnetic_order": "none"}, "notes_on_the_results": {"notes": ["The supercell has 76 atoms, and its images lie 9.2 Å apart. In that cell, at one mean-value k-point, away from Γ, VASP relaxed five starting distortions with PBEsol, in which none bound the hole, and then the likeliest of them with r²SCAN+rVV10. In r²SCAN+rVV10, at that k-point, the undistorted cell's highest filled orbital is 72% on C and 27% on O, counting only what lies within spheres about the atoms.", "No self-trapped hole was found. From the likeliest starting structure it spread too far to count as localised in both functionals, even when the forces that it exerts on the atoms were artificially increased. So the trapping energy is given as 0. A large polaron, wider than the cell, isn't ruled out.", "The remaining notes are on the crystal's structure and ground state.", "Its volume ends 5% smaller than in the measured structure from which it began. The calculation leaves out thermal and zero-point expansion."]}, "run_times": {"this_property": ["Our DFT code, r²SCAN single point, 2 runs (76 atoms): 17 s (54 k-points) and 19 s (3×3×3 k-mesh) on 16 vCPUs (Intel Xeon).", "Our DFT code, r²SCAN single point with band energies, 2 runs (76 atoms, 3×3×3 k-mesh): 21 s (bands at 3 k-points) and 22 s (bands at 24 k-points) on 16 vCPUs (Intel Xeon).", "Our DFT code, r²SCAN DFPT Γ-point phonons, permittivity and Born charges with their ground state (76 atoms, 3×3×3 k-mesh, further k-points of its own for the field's response): 5.1 min on 16 vCPUs (Intel Xeon)."]}}